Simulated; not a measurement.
{"property": "hyperfine couplings of a paramagnetic defect, as ESR and ENDOR would see them", "host": "hexagonal La₂O₃", "formula": "La2O3", "defect": "vanadium (V, which isn't a vacancy) on a site of La", "symbol": "V_La", "charge": 3, "spin_S": "1/2", "method": "Every coupling is calculated by DFT, and not measured, in the plane-wave PAW program VASP 6.6.1 (a patched build), with the tensors as in Szász, Hornos, Marsman and Gali (Phys. Rev. B 88, 075202). Each is under its method's name: the screened hybrid HSE06; DD-PBE0, an unscreened hybrid with a share of 1/ε∞ = 0.225 of exact exchange (with ε∞ from r²SCAN in our DFT code); the meta-GGA r²SCAN; or the GGA PBEsol. With less exact exchange a trapped carrier tends to spread further. The cell has 120 sites, on r²SCAN's lattice from our DFT code, with the Γ point alone, a cutoff of 400 eV and the PAW files La_GW, O and V_pv. The starting structure and the spin came from an earlier search over sites, shapes and spins, in r²SCAN and HSE06 in our DFT code. HSE06 relaxed it at that spin, aiming at forces under 0.05 eV/Å. Each method was then made self-consistent at that one structure and spin, from HSE06's orbitals. The contact term includes VASP's perturbative term for the core's polarisation at O and V, which VASP finds with a GGA's potential in every method. It leaves out the frozen core's polarisation at La. No quadrupole coupling is given for La, as the field gradient there depends too much on the PAW file or on spin–orbit coupling. The calculation is scalar-relativistic, with no spin–orbit coupling, and so has no g shift and no orbital term. It has no vibrations either. Nuclear spins, moments and abundances are from EasySpin's table, after Stone (IAEA INDC(NDS)-0658 and 0650). For V the quadrupole moment is from Stone's later table (INDC(NDS)-0833).", "lab_check": "For transition-metal guests' own nuclei, the method missed its check against 28 measured couplings: HSE06's median error in a coupling's size was 39%, with 8 within 30%. DD-PBE0's was 39%, r²SCAN's 51% and PBEsol's 48%. Even the 16 d³ and d⁵ ions of V to Fe, which have little orbital moment, were all too small in size in HSE06, by 30 to 57%. The 5 d⁷ and d⁸ ions of Co, Ni and Cu, whose orbital term is left out, were all too large, by 15 to 216%. For nuclei other than transition-metal guests' own, the method passed its check against 73 measured couplings of 45 centres: HSE06's median error in a coupling's size was 7%, with 65 within 30%. DD-PBE0's was 7%, r²SCAN's 10% and PBEsol's 19%. HSE06's median error in 16 measured quadrupole couplings' sizes was 8%, and 58 of 71 centres had the point group of their source's model. Signs weren't checked, and many of the measured values were read from abstracts or from others' tables. Another 8 measured centres have no finished calculation.", "known_error": "In tests in HSE06 on a few centres, the largest coupling of the atom with the most spin changed by up to 7% in a cell twice as large (5 centres, in SiC, AlN, Si₃N₄ and HfO₂), by up to 3% with a higher cutoff and finer grids (9 centres), and by under 1% when relaxed further (10). In the first two of those tests, weaker couplings changed by up to 11% and 6%. All of those were at the Γ point. For five more centres in smaller cells of InGaZnO₄, In₂O₃ and ZnO, three of them at a mean-value point, the higher cutoff and finer grids changed none by over 4%. In narrower gaps the spin reaches further, and the errors are larger: for Se⁺ in Si, in PBEsol, 512 sites on a mesh changed the nearest Si's coupling by about 20%, and a weaker one by over a factor of two. Each PAW file was tested on a few small radicals or free ions, against all-electron X2C in PySCF in the same functional, with the coupling's operator by our own code. Each isotope below has VASP's error in a for the worst test with s-like spin, and for the worst with pure p or d spin, whose a comes from polarisation alone, where there was such a test. Those errors are percentages of the all-electron HSE06 value, and a positive one lies on the side away from zero. With p or d spin, much of r²SCAN's and PBEsol's difference from HSE06 in a is this error in the core's treatment, so b and the atoms' spins compare the functionals more fairly. The field gradients weren't tested in that way. Quadrupole couplings of B, Zn, Ga, Ge and In may be somewhat off. Searching 47 defects again, with three times the random moves, found a state that was over 0.1 eV lower at 5 of their 154 stable charges (3%), all in oxides.", "definitions": "Couplings are for H = S·A·I, with the state's whole spin S, and include the sign of the isotope's magnetic moment. The isotropic part a is the contact term. The axial part b is half of the dipolar principal value of largest size, so an axial tensor has a + 2b along its axis and a − b across it. At g = 2, 28.0 MHz splits a line by 1 mT. Vzz is the electric field gradient's principal value of largest size, and η is |Vxx − Vyy|/|Vzz|. In the methods other than HSE06, b and Vzz are from the principal values whose axes lie nearest to HSE06's. An atom's spin is the net spin, in electrons, of all the space that is nearer to it than to any other atom, so a vacancy's is shared among its neighbours. The parts by angular momentum are those within its PAW sphere, which misses much of a diffuse orbital and can take in some of a neighbour's. Places are in Å from the defect's middle. They and the axes are in the Cartesian frame of the primitive cell below. A small v is a vacancy.", "structure_in_HSE06": {"in_words": "One V lies 0.76 Å from a 7-fold site of La, with 4 O at 1.71 to 1.73 Å.", "atoms_as_element_x_y_z_spin": ["V 0.00 0.00 0.00 0.00", "O 0.00 -1.67 0.36 0.00", "O -1.43 0.87 0.36 0.02", "O 1.44 0.86 0.34 0.02", "O -0.01 -0.02 -1.73 0.00", "O 0.00 2.39 2.37 0.90", "La 2.04 1.15 -2.54 0.00", "La -2.05 1.16 -2.55 0.00", "La 0.00 -2.37 -2.56 0.00", "O 2.34 -1.30 2.40 0.00", "O -2.35 -1.30 2.39 0.00"]}, "spin_on_all_atoms_by_element": {"HSE06": {"La": 0.0, "O": 1.0, "V": 0.0}, "DD-PBE0": {"La": 0.0, "O": 1.0, "V": 0.0}, "r²SCAN": {"La": 0.0, "O": 1.01, "V": 0.0}, "PBEsol": {"La": -0.01, "O": 1.0, "V": 0.0}}, "isotopes": {"⁵¹V": {"I": "7/2", "γ/2π_MHz/T": 11.213, "Q_barn": -0.052, "natural_abundance_percent": 99.75, "tests_on_radicals": {"with pure d spin": {"all_electron_a_in_HSE06_MHz": -278, "VASP's_error_percent": {"HSE06": 1, "PBEsol": 5}}}}, "¹⁷O": {"I": "5/2", "γ/2π_MHz/T": -5.774, "Q_barn": -0.0256, "natural_abundance_percent": 0.038, "tests_on_radicals": {"with s-like spin": {"all_electron_a_in_HSE06_MHz": -275, "VASP's_error_percent": {"HSE06": 3, "r²SCAN": 15, "PBEsol": 6}}, "with pure p spin": {"all_electron_a_in_HSE06_MHz": -58.8, "VASP's_error_percent": {"HSE06": 5, "r²SCAN": 69, "PBEsol": 19}}, "VASP's_error_in_b_in_HSE06_percent": 2}}, "¹³⁹La": {"I": "7/2", "γ/2π_MHz/T": 6.061, "Q_barn": 0.2, "natural_abundance_percent": 99.91, "tests_on_radicals": {"with pure d spin": "none", "with s-like spin": {"all_electron_a_in_HSE06_MHz": 2920, "VASP's_error_percent": {"HSE06": -8, "r²SCAN": -11, "PBEsol": -17}}, "VASP's_error_in_b_in_HSE06_percent": -2}}}, "about_the_shells": "No symmetry was imposed on the runs. The approximate point group has those of the crystal's operations that keep the nearby atoms within 0.07 Å (0.2 Å in a flexible network, if its bonds match), and the main spins and their couplings within 15%, in HSE06 or on a mesh if one was run. Spins and tensors are averaged over it, since the supercell and its k-point often have less symmetry than the defect. Where they split like nuclei by more than that, the group found is too low. A shell is the nuclei of one element that lie about as far from the defect's middle and whose principal values match within about 5% of the largest, by symmetry or by chance. Its values are their mean, and its place, neighbours and axis are those of one of them. Only the defect's own atoms, those with the most spin and the most strongly coupled are given, and none that lies nearly as close to the defect's image in the next cell. The values are for one frozen structure, whose spin can be gathered on fewer atoms than ESR finds. A real centre that hops or tunnels between like distortions shows their average, and one on another of the host's sites may differ.", "approximate_point_group": "Cs", "shells": [{"nucleus": "⁵¹V", "count": 1, "role": "the defect's own", "place_Å": "0.00 0.00 0.00", "from_the_nearest_atom_with_the_most_spin_Å": 3.37, "neighbours": "4 O at 1.71 to 1.73 Å", "spin_on_each_atom": {"HSE06": -0.003, "DD-PBE0": -0.003, "r²SCAN": -0.002, "PBEsol": 0.0}, "spin_in_its_sphere_in_HSE06": {"d": -0.003}, "isotropic_a_MHz": {"HSE06": -3.66, "DD-PBE0": -3.54, "r²SCAN": -2.8, "PBEsol": -0.47}, "core's_part_of_a_in_HSE06_MHz": -0.28, "axial_b_MHz": {"HSE06": 1.07, "DD-PBE0": 1.12, "r²SCAN": 1.32, "PBEsol": 1.41}, "principal_values_in_HSE06_MHz": [-5.01, -4.43, -1.52], "axis_of_b_in_HSE06": "0.00 0.85 0.53", "quadrupole_coupling_eQVzz/h_MHz": {"HSE06": -8.45, "DD-PBE0": -8.46, "r²SCAN": -8.6, "PBEsol": -8.53}, "η_in_HSE06": 0.19}, {"nucleus": "¹⁷O", "count": 1, "role": "the one with the most spin in HSE06", "place_Å": "0.00 2.39 2.37", "neighbours": "5 La at 2.63 to 2.82 Å and 4 O at 2.90 to 2.96 Å", "spin_on_each_atom": {"HSE06": 0.904, "DD-PBE0": 0.897, "r²SCAN": 0.833, "PBEsol": 0.606}, "spin_in_its_sphere_in_HSE06": {"s": 0.012, "p": 0.705}, "isotropic_a_MHz": {"HSE06": -39.9, "DD-PBE0": -38.7, "r²SCAN": -89.8, "PBEsol": -19.8}, "core's_part_of_a_in_HSE06_MHz": 110, "axial_b_MHz": {"HSE06": -128, "DD-PBE0": -127, "r²SCAN": -119, "PBEsol": -84.0}, "principal_values_in_HSE06_MHz": [-295, 88.4, 87.3], "axis_of_b_in_HSE06": "0.00 0.59 0.81", "quadrupole_coupling_eQVzz/h_MHz": {"HSE06": -16.1, "DD-PBE0": -16.0, "r²SCAN": -14.7, "PBEsol": -9.76}, "η_in_HSE06": 0.0}, {"nucleus": "¹³⁹La", "count": 1, "place_Å": "-0.01 4.60 3.80", "from_the_nearest_atom_with_the_most_spin_Å": 2.63, "neighbours": "7 O at 2.32 to 2.71 Å", "spin_on_each_atom": {"HSE06": 0.014, "DD-PBE0": 0.014, "r²SCAN": 0.013, "PBEsol": 0.012}, "spin_in_its_sphere_in_HSE06": {"s": 0.001, "p": 0.012, "d": -0.002, "f": 0.003}, "isotropic_a_MHz": {"HSE06": 4.99, "DD-PBE0": 1.29, "r²SCAN": 8.4, "PBEsol": -20.3}, "axial_b_MHz": {"HSE06": 30.9, "DD-PBE0": 31.3, "r²SCAN": 34.0, "PBEsol": 29.1}, "principal_values_in_HSE06_MHz": [66.8, -26.0, -25.8], "axis_of_b_in_HSE06": "0.00 0.86 0.52"}, {"nucleus": "¹³⁹La", "count": 2, "place_Å": "-2.00 3.44 0.77", "from_the_nearest_atom_with_the_most_spin_Å": 2.77, "neighbours": "7 O at 2.32 to 2.77 Å", "spin_on_each_atom": {"HSE06": -0.003, "DD-PBE0": -0.003, "r²SCAN": -0.004, "PBEsol": -0.004}, "spin_in_its_sphere_in_HSE06": {"d": -0.002}, "isotropic_a_MHz": {"HSE06": -10.8, "DD-PBE0": -10.7, "r²SCAN": -12.6, "PBEsol": -11.6}, "axial_b_MHz": {"HSE06": 1.78, "DD-PBE0": 1.8, "r²SCAN": 2.16, "PBEsol": 3.28}, "principal_values_in_HSE06_MHz": [-13.8, -11.3, -7.2], "axis_of_b_in_HSE06": "-0.67 0.71 0.20"}, {"nucleus": "¹³⁹La", "count": 2, "place_Å": "-2.01 1.01 3.77", "from_the_nearest_atom_with_the_most_spin_Å": 2.82, "neighbours": "7 O at 2.34 to 2.82 Å", "spin_on_each_atom": {"HSE06": -0.004, "DD-PBE0": -0.004, "r²SCAN": -0.005, "PBEsol": -0.005}, "spin_in_its_sphere_in_HSE06": {"p": -0.001, "d": -0.002}, "isotropic_a_MHz": {"HSE06": -10.4, "DD-PBE0": -10.1, "r²SCAN": -11.5, "PBEsol": -8.25}, "axial_b_MHz": {"HSE06": -1.0, "DD-PBE0": -0.98, "r²SCAN": -1.13, "PBEsol": -0.39}, "principal_values_in_HSE06_MHz": [-12.4, -9.95, -8.83], "axis_of_b_in_HSE06": "0.71 0.48 -0.51"}, {"nucleus": "¹⁷O", "count": 2, "place_Å": "1.44 0.86 0.34", "from_the_nearest_atom_with_the_most_spin_Å": 2.92, "neighbours": "1 V at 1.71 Å and 3 La at 2.68 to 2.95 Å", "spin_on_each_atom": {"HSE06": 0.018, "DD-PBE0": 0.018, "r²SCAN": 0.021, "PBEsol": 0.02}, "spin_in_its_sphere_in_HSE06": {"s": 0.001, "p": 0.016}, "isotropic_a_MHz": {"HSE06": -4.74, "DD-PBE0": -4.61, "r²SCAN": -5.36, "PBEsol": -2.68}, "core's_part_of_a_in_HSE06_MHz": 2.61, "axial_b_MHz": {"HSE06": -3.3, "DD-PBE0": -3.38, "r²SCAN": -3.8, "PBEsol": -3.34}, "principal_values_in_HSE06_MHz": [-11.3, -1.55, -1.32], "axis_of_b_in_HSE06": "-0.61 0.34 0.72", "quadrupole_coupling_eQVzz/h_MHz": {"HSE06": 1.48, "DD-PBE0": 1.46, "r²SCAN": 1.35, "PBEsol": 1.29}, "η_in_HSE06": 0.31}, {"nucleus": "¹⁷O", "count": 1, "place_Å": "-0.01 6.85 4.35", "from_the_nearest_atom_with_the_most_spin_Å": 4.88, "neighbours": "4 La at 2.32 to 2.45 Å", "spin_on_each_atom": {"HSE06": 0.017, "DD-PBE0": 0.018, "r²SCAN": 0.028, "PBEsol": 0.025}, "spin_in_its_sphere_in_HSE06": {"s": 0.001, "p": 0.015}, "isotropic_a_MHz": {"HSE06": -3.34, "DD-PBE0": -3.24, "r²SCAN": -4.42, "PBEsol": -1.33}, "core's_part_of_a_in_HSE06_MHz": 2.53, "axial_b_MHz": {"HSE06": -2.96, "DD-PBE0": -3.09, "r²SCAN": -4.51, "PBEsol": -3.78}, "principal_values_in_HSE06_MHz": [-9.27, -0.4, -0.36], "axis_of_b_in_HSE06": "0.00 0.99 0.10", "quadrupole_coupling_eQVzz/h_MHz": {"HSE06": -0.6, "DD-PBE0": -0.6, "r²SCAN": -0.48, "PBEsol": -0.6}, "η_in_HSE06": 0.6}, {"nucleus": "¹⁷O", "count": 2, "place_Å": "1.92 3.32 4.38", "from_the_nearest_atom_with_the_most_spin_Å": 2.93, "neighbours": "4 La at 2.37 to 2.42 Å", "spin_on_each_atom": {"HSE06": 0.017, "DD-PBE0": 0.019, "r²SCAN": 0.028, "PBEsol": 0.047}, "spin_in_its_sphere_in_HSE06": {"p": 0.017}, "isotropic_a_MHz": {"HSE06": -2.18, "DD-PBE0": -2.14, "r²SCAN": -3.92, "PBEsol": -2.33}, "core's_part_of_a_in_HSE06_MHz": 2.69, "axial_b_MHz": {"HSE06": -3.37, "DD-PBE0": -3.59, "r²SCAN": -5.01, "PBEsol": -7.43}, "principal_values_in_HSE06_MHz": [-8.92, 1.27, 1.12], "axis_of_b_in_HSE06": "0.50 0.54 0.68", "quadrupole_coupling_eQVzz/h_MHz": {"HSE06": -0.51, "DD-PBE0": -0.54, "r²SCAN": -0.66, "PBEsol": -1.0}, "η_in_HSE06": 0.29}], "agreement_between_methods": {"about": "Each is against HSE06. The overlap is 1 − Σ|s − s′|/Σ(|s| + |s′|) over all atoms, and is 1 where their spins are the same. The counts and the mean are over the shells above that have a principal value of 5 MHz or more in HSE06, and the mean is of the changes' sizes, in the principal value whose axis lies nearest to that of HSE06's largest. DD-PBE0 has nearly HSE06's share of exact exchange in this host, so their agreement is little test.", "DD-PBE0": {"overlap_of_the_atoms'_spins": 0.99, "shells_with_the_same_sign_of_a": "8 of 8", "same_strongest_shell": true, "mean_change_in_the_largest_principal_value_percent": 2}, "r²SCAN": {"overlap_of_the_atoms'_spins": 0.93, "shells_with_the_same_sign_of_a": "8 of 8", "same_strongest_shell": true, "mean_change_in_the_largest_principal_value_percent": 23}, "PBEsol": {"overlap_of_the_atoms'_spins": 0.71, "shells_with_the_same_sign_of_a": "7 of 8", "same_strongest_shell": true, "mean_change_in_the_largest_principal_value_percent": 37}}, "host_crystal": {"space_group": "P-3m1", "primitive_cell_Å": ["3.9352 0.0000 0.0000", "-1.9676 3.4080 0.0000", "0.0000 0.0000 6.1270"], "supercell_matrix": [[2, 4, 0], [2, -2, 0], [-1, -2, -2]], "nearest_image_Å": 13.6}, "run_times": ["a rough start in PBEsol or PBEsol+U, an HSE06 relaxation, and the couplings in HSE06 and then in the three other methods, in VASP (120 atoms): 25,661 s on 16 vCPUs (Intel Xeon)."]}